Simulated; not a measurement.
{"material": "Bi₂Se₃ on InSe", "family": "stacked monolayers of unlike semiconductors", "design": {"first": "InSe", "second": "Bi2Se3"}, "what": "The band offsets of one monolayer on another. The barrier for an electron is the second sheet's conduction edge less the first's, and for a hole the first's valence edge less the second's. Where a sheet's two faces are of different elements, the one named last faces the other sheet. A polar sheet's free structure may be given either way up. No sheet's stability was tested. Structures are Cartesian, in Å.", "method": "The programs are VASP 6.6.1 (our patched build r9) and our DFT code, both without spin polarisation. Each free sheet is relaxed in r²SCAN+rVV10 in VASP, within its structure type, after a rough relaxation in PBEsol. Its band edges against the vacuum are from HSE06 in VASP, plus a shift by spin–orbit coupling. Its r²SCAN edges, which are given for comparison, are also VASP's, without the coupling. For InSe, the spin–orbit shift is from r²SCAN in VASP. For Bi₂Se₃, the spin–orbit shift is the difference between HSE06's bands with and without the coupling, in our DFT code. That sheet's bands are then interpolated onto a finer k-mesh, with the help of r²SCAN's bands with the coupling, also from our DFT code. A slightly strained common cell gives the spacing, the binding and the dipole that joining makes, which is added to the offsets. The stack is relaxed in r²SCAN+rVV10 in VASP, with no dipole correction. Its binding and dipole are from single points in r²SCAN+rVV10 in our DFT code, with a dipole correction and without spin–orbit coupling. The common cell stands for a twisted or incommensurate stack, on which the spacing and binding depend. The sheets' mixing of states and screening of each other are left out, as are excitons, and an alloy is one ordered cell. The check against measurements used only VASP, with spin–orbit shifts from r²SCAN, so the steps in our DFT code are untested against measurement.", "check_against_measurements": {"summary": "No barrier for electrons was scored against a measurement in this family. Five between dichalcogenides of Mo, W or Pt were missed by 0.07 eV on average (Baranowski 2017, Li 2021, Catanzaro 2023, Zhao 2024, Zhang 2025). The one that was found for another sheet, from MoS₂ into BN, is converted from two measurements for holes that disagree (Xing 2020, Huberich 2026), and the calculation is 1.3 eV under their mean. The barrier for holes failed its check, mostly through doubtful measurements that it missed by up to 2.8 eV, as from WSe₂ into SnS₂ (Zribi 2019). It was 0.4 to 0.5 eV too small into BN from three dichalcogenides (Ulstrup 2019, Sushko 2020, Magorrian 2022), and 0.4 too large from MoSe₂ into PbI₂ (Xiao 2020). From WS₂ into GaS it is 0.97 eV, against 0.58 for stoichiometric GaS and 0.92 for a sulphur-poor film (Lu 2021). The least change below is a guess from those misses. No binding energy was checked.", "properties": {"barrier for electrons": {"bar": "unchecked", "least_change_taken_as_resolved": "0.6 eV"}}, "failed": {"barrier for holes": "an error in a change of 1.12 eV, against a bar of 0.35 and 1.07 for predicting no change, mostly through three doubtful measurements among nine"}}, "caution": "Some of these results are doubtful; see the notes after them.", "first": {"name": "InSe", "formula": "InSe", "structure_type": "like GaSe, with pairs of bonded cations", "edges_against_the_facing_vacuum_eV": {"r2SCAN": {"valence": -6.247, "conduction": -4.191}, "HSE06": {"valence": -6.51, "conduction": -4.098}, "HSE06_with_spin_orbit_shift": {"valence": -6.481, "conduction": -4.092}}, "edges_in_this_cell's_zone": ["0.26 Å⁻¹ from Γ", "Γ"], "gap_eV": 2.388, "least_direct_gap_eV": 2.426, "vacuum_rise_from_far_to_facing_side_eV": 0.0, "before_relaxing": {"symbols": ["Se", "In", "In", "Se"], "cell": [[4.0348, 0.0, 0.0], [-2.0174, 3.494239, 0.0], [0.0, 0.0, 19.238218]], "positions": [[0.0, 2.329493, 7.0], [0.0, 0.0, 8.199109], [0.0, 0.0, 11.039109], [0.0, 2.329493, 12.238218]]}, "relaxed": {"symbols": ["Se", "In", "In", "Se"], "cell": [[4.011502, 0.0, 0.0], [-2.005751, 3.474063, 0.0], [0.0, 0.0, 19.338105]], "positions": [[-0.0, 2.316042, 7.0], [-0.0, 0.0, 8.276036], [-0.0, 0.0, 11.062069], [-0.0, 2.316042, 12.338105]]}}, "second": {"name": "Bi2Se3", "formula": "Bi2Se3", "structure_type": "five planes, like Bi₂Te₃", "edges_against_the_facing_vacuum_eV": {"r2SCAN": {"valence": -6.202, "conduction": -4.97}, "HSE06": {"valence": -6.421, "conduction": -4.964}, "HSE06_with_spin_orbit_shift": {"valence": -6.317, "conduction": -5.525}}, "edges_in_this_cell's_zone": ["0.41 Å⁻¹ from Γ", "Γ"], "gap_eV": 0.792, "least_direct_gap_eV": 1.094, "vacuum_rise_from_far_to_facing_side_eV": -0.0, "before_relaxing": {"symbols": ["Se", "Bi", "Se", "Bi", "Se"], "cell": [[4.23, 0.0, 0.0], [-2.115, 3.663287, 0.0], [0.0, 0.0, 19.64]], "positions": [[0.0, 0.0, 7.0], [0.0, 2.442192, 8.41], [2.115, 1.221096, 9.82], [0.0, 0.0, 11.23], [0.0, 2.442192, 12.64]]}, "relaxed": {"symbols": ["Se", "Bi", "Se", "Bi", "Se"], "cell": [[4.131116, 0.0, 0.0], [-2.065558, 3.577652, 0.0], [0.0, 0.0, 21.00581]], "positions": [[0.0, 0.0, 7.0], [0.0, 2.385101, 8.558279], [2.065558, 1.192551, 10.502905], [-0.0, 0.0, 12.447531], [0.0, 2.385101, 14.00581]]}}, "alignment": "type I, with both carriers lowest in Bi₂Se₃", "barriers_from_first_into_second_eV": {"electron": -1.424, "hole": -0.172}, "stack": {"principal_strains": [[0.015, 0.015], [-0.0144, -0.0144]], "spacing_A": 3.396, "rigid_binding_meV_per_A2": 12.59, "rise_of_second_sheet_by_the_dipole_eV": 0.008, "before_relaxing": {"symbols": ["Se", "In", "In", "Se", "Se", "In", "In", "Se", "Se", "In", "In", "Se", "Se", "In", "In", "Se", "Se", "In", "In", "Se", "Se", "In", "In", "Se", "Se", "In", "In", "Se", "Se", "Bi", "Se", "Bi", "Se", "Se", "Bi", "Se", "Bi", "Se", "Se", "Bi", "Se", "Bi", "Se", "Se", "Bi", "Se", "Bi", "Se", "Se", "Bi", "Se", "Bi", "Se", "Se", "Bi", "Se", "Bi", "Se", "Se", "Bi", "Se", "Bi", "Se"], "cell": [[10.772834, 0.0, 0.0], [5.386418, 9.329548, 0.0], [0.0, 0.0, 29.619915]], "positions": [[10.772835, 6.219698, 7.0], [12.311811, 7.996755, 8.276036], [12.311811, 7.996755, 11.062069], [10.772835, 6.219698, 12.338105], [10.003346, 2.221321, 7.0], [11.542323, 3.998378, 8.276036], [11.542323, 3.998378, 11.062069], [10.003346, 2.221321, 12.338105], [6.925394, 4.886906, 7.0], [8.46437, 6.663963, 8.276036], [8.46437, 6.663963, 11.062069], [6.925394, 4.886906, 12.338105], [6.155905, 0.888528, 7.0], [7.694882, 2.665585, 8.276036], [7.694882, 2.665585, 11.062069], [6.155905, 0.888528, 12.338105], [3.077953, 3.554113, 7.0], [4.616929, 5.33117, 8.276036], [4.616929, 5.33117, 11.062069], [3.077953, 3.554113, 12.338105], [7.694882, 8.885283, 7.0], [3.847441, 1.332793, 8.276036], [3.847441, 1.332793, 11.062069], [7.694882, 8.885283, 12.338105], [14.620276, 7.552491, 7.0], [0.0, 0.0, 8.276036], [0.0, 0.0, 11.062069], [14.620276, 7.552491, 12.338105], [13.391299, 6.833963, 22.619915], [11.082835, 6.389698, 21.061636], [11.852323, 8.611019, 19.11701], [13.391299, 6.833963, 17.172384], [11.082835, 6.389698, 15.614105], [10.313347, 4.168378, 22.619915], [8.004882, 3.724113, 21.061636], [8.77437, 5.945434, 19.11701], [10.313347, 4.168378, 17.172384], [8.004882, 3.724113, 15.614105], [7.235394, 1.502793, 22.619915], [4.926929, 1.058528, 21.061636], [5.696417, 3.279849, 19.11701], [7.235394, 1.502793, 17.172384], [4.926929, 1.058528, 15.614105], [9.543859, 8.166755, 22.619915], [7.235394, 7.722491, 21.061636], [2.618464, 0.614264, 19.11701], [9.543859, 8.166755, 17.172384], [7.235394, 7.722491, 15.614105], [6.465906, 5.50117, 22.619915], [4.157442, 5.056906, 21.061636], [4.926929, 7.278227, 19.11701], [6.465906, 5.50117, 17.172384], [4.157442, 5.056906, 15.614105], [3.387953, 2.835585, 22.619915], [11.852323, 2.391321, 21.061636], [12.621811, 4.612642, 19.11701], [3.387953, 2.835585, 17.172384], [11.852323, 2.391321, 15.614105], [0.31, 0.17, 22.619915], [14.160788, 9.055283, 21.061636], [9.543858, 1.947057, 19.11701], [0.31, 0.17, 17.172384], [14.160788, 9.055283, 15.614105]]}, "relaxed": {"symbols": ["Se", "In", "In", "Se", "Se", "In", "In", "Se", "Se", "In", "In", "Se", "Se", "In", "In", "Se", "Se", "In", "In", "Se", "Se", "In", "In", "Se", "Se", "In", "In", "Se", "Se", "Bi", "Se", "Bi", "Se", "Se", "Bi", "Se", "Bi", "Se", "Se", "Bi", "Se", "Bi", "Se", "Se", "Bi", "Se", "Bi", "Se", "Se", "Bi", "Se", "Bi", "Se", "Se", "Bi", "Se", "Bi", "Se", "Se", "Bi", "Se", "Bi", "Se"], "cell": [[10.772834, 0.0, 0.0], [5.386418, 9.329548, 0.0], [0.0, 0.0, 29.78367]], "positions": [[10.772271, 6.218409, 7.006307], [12.315139, 7.995993, 8.242759], [12.324337, 8.000011, 11.020579], [10.763839, 6.215516, 12.230355], [10.001965, 2.220409, 7.001335], [11.543965, 3.993865, 8.244108], [11.545601, 3.980376, 11.024524], [9.995982, 2.221362, 12.29287], [6.923869, 4.886617, 7.000105], [8.45981, 6.664748, 8.242976], [8.447334, 6.667177, 11.019629], [6.917548, 4.894553, 12.282351], [6.157776, 0.888825, 7.002351], [7.694365, 2.668399, 8.246447], [7.699059, 2.671479, 11.029953], [6.169488, 0.886121, 12.269388], [3.078503, 3.55394, 7.0], [4.61654, 5.329056, 8.247687], [4.614096, 5.326876, 11.02997], [3.076897, 3.549588, 12.288394], [7.69529, 8.888007, 7.002528], [3.85077, 1.334945, 8.245896], [3.852298, 1.3387, 11.027088], [7.702979, 8.898165, 12.271709], [14.622735, 7.550792, 7.001327], [-0.000402, 8e-06, 8.243928], [-0.003369, 0.002075, 11.03357], [14.623339, 7.540795, 12.283444], [13.39101, 6.836054, 22.783319], [11.082052, 6.389063, 21.200575], [11.850583, 8.612288, 19.226819], [13.400271, 6.835777, 17.264522], [11.093556, 6.396724, 15.707555], [10.313167, 4.166819, 22.783149], [8.00048, 3.725621, 21.200142], [8.776905, 5.942927, 19.229027], [10.313257, 4.158968, 17.263867], [8.013972, 3.718021, 15.662543], [7.233812, 1.501272, 22.78334], [4.928576, 1.060784, 21.198954], [5.694843, 3.277551, 19.239984], [7.240415, 1.505582, 17.252904], [4.90857, 1.061588, 15.674852], [9.541271, 8.165558, 22.78314], [7.236263, 7.721959, 21.201875], [2.614836, 0.616882, 19.225523], [9.53934, 8.171903, 17.27501], [7.228154, 7.701105, 15.672775], [6.466013, 5.499871, 22.78367], [4.158263, 5.054522, 21.197352], [4.933712, 7.281331, 19.228788], [6.462506, 5.500268, 17.250133], [4.162351, 5.062268, 15.655961], [3.384694, 2.835618, 22.783456], [11.853536, 2.393211, 21.203733], [12.621952, 4.618429, 19.230759], [3.385835, 2.836252, 17.249163], [11.862895, 2.390181, 15.656079], [0.30834, 0.169949, 22.783206], [14.160121, 9.052549, 21.20338], [9.544033, 1.946393, 19.220252], [0.30771, 0.172941, 17.251341], [14.152247, 9.069395, 15.662183]]}}, "notes_on_the_results": {"warnings": ["One barrier is too near zero for this method to settle the type of alignment."]}, "run_times": ["HSE06 bands of a free sheet in our DFT code, on 12×12 k-points (5 atoms): 28 s on 16 vCPUs (Intel Xeon).", "HSE06 bands of a free sheet with spin–orbit coupling in our DFT code, on 12×12 k-points (5 atoms): 960 s on 16 vCPUs (Intel Xeon).", "r²SCAN bands of a free sheet with spin–orbit coupling in our DFT code, on 24×24 k-points (5 atoms): 79 s on 16 vCPUs (Intel Xeon).", "single point in r²SCAN+rVV10, in our DFT code, 3 runs (28 to 63 atoms): 16 to 50 s each on 8 vCPUs (AMD EPYC)."]}